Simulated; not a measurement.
{"formula": "ZrCrFe", "space_group": "C2/m", "property": "magnetocrystalline anisotropy and orbital moments", "method": {"name": "r²SCAN with spin–orbit coupling, in the projected form, by second variation, summed by tetrahedra, without the spins' canting", "program": "dft", "known_error": "On 20 ferromagnetic metals in our tests, given their measured structures and orders, it had the measured easy direction for 16 and the anisotropy constant within a factor of two for 10, but another order can reverse its sign. r²SCAN has no unique form for spins that can tilt. On 60 random magnets with small cells, in the DFT code but with smearing, older PAW data and coarser k-meshes, the spin–orbit part in its multicollinear form, which we trust less, differed from the projected form's by a median of 21%, and had the other sign for 6."}, "notes": ["The anisotropy field is 2K/M, the magnetic hardness is √(K/μ₀M²), and the bound on the energy product is for a coercivity as large as that field.", "The remaining notes are on the crystal's structure and ground state.", "r²SCAN puts the magnetic metals Cr, Fe and Co too low in energy beside many of their compounds, so one that has been made can seem unstable, most of all where that element is among its competing phases.", "r²SCAN can give a metal moments that are too large, or that the real one lacks, and can choose the wrong order."], "caution": "Some of these results are doubtful; see the notes after them.", "structure": {"cell": {"a": 8.623, "b": 5.094, "c": 5.041, "beta": 122.32}, "sites": [["Zr", "4i", 0.3761, 0, 0.6273], ["Cr", "2a", 0, 0, 0], ["Cr", "2c", 0, 0, 0.5], ["Fe", "4e", 0.25, 0.25, 0]], "relaxed_in": "r²SCAN", "starting_structure": "a calculated one from the Alexandria database"}, "values": {"anisotropy_constant_MJ_per_m3": 0.33, "anisotropy_energy_meV_per_magnetic_atom": 0.048, "easy_axis": "[0.30 0 1]", "hard_axis": "b", "direction_is_clear_of_the_k_point_error": true, "anisotropy_field_T": 1.9, "magnetic_hardness_parameter": 1.44, "bound_on_the_energy_product_kJ_per_m3": 40, "spin_magnetisation_T": 0.45, "orbital_moments_μB": {"spins along [0.30 0 1]": {"Zr": -0.009, "Cr2": -0.032, "Cr1": -0.025, "Fe": 0.045}, "spins along [1 0 0.06]": {"Zr": -0.007, "Cr2": -0.018, "Cr1": -0.024, "Fe": 0.046}}}, "ground_state": {"method": "r²SCAN", "program": "dft", "energy_above_hull_meV_per_atom": 107, "magnetic_order": "ferrimagnetic"}, "notes_on_the_results": {"notes": ["In the calculated order, spins are opposed in all of the Cr1–Fe pairs at 2.50 Å and in all of the Cr1–Cr2 pairs at 2.52 Å. An element's sites are numbered as they come in the structure. The real crystal's pattern can be another.", "Spin–orbit coupling is added to the collinear state by second variation. In r²SCAN the spin moments within atomic spheres are Zr −0.34, Cr2 2.39, Cr1 −2.30, Fe 2.47 μB. The magnetic atoms are taken to be those of Cr2, Cr1 and Fe.", "The easiest direction is [0.30 0 1]. Spins along [1 0 0.06] cost 0.048 meV per magnetic atom more, and along b, the hardest, 0.122. The barrier between the first two is K = 0.331 MJ/m³, to within about 0.019 from the k-points and how they are summed.", "In meV per magnetic atom, the energy along [1 0 0.06] less that along [0.30 0 1] is made of −0.001 from spin–orbit coupling in second variation with smearing, −0.005 from removing the smearing and +0.054 from the dipolar fields between the atoms (without a sample's shape). Half the change in each element's spin–orbit energy is Zr +0.023, Cr +0.000, Fe −0.024. That splits what two elements cause together equally between them, and would add up to the first part if second order were exact. The shares leave out what removing the smearing adds, so they are at best a rough guide to which element causes the anisotropy.", "Orbital moments are means over a site's atoms, projected on orthogonalised (Löwdin) atomic orbitals, in second variation, and positive where parallel to the atom's spin.", "The elements' parts nearly cancel, so second variation may be far off a self-consistent result.", "The dipolar part is summed over the spin density of the run without spin–orbit coupling. It leaves out each atom's field on itself, taking an atom to be all the points that lie nearest to it.", "In its projected form, r²SCAN sees the spin density only along the direction that is being tested, so a tilt of the spins away from that direction has no exchange field. Symmetry lets the spins cant when they lie along some of these directions. The projected form leaves out the energy of that canting, which can exceed the whole anisotropy, and reverse its sign.", "The finest k-mesh has 3,456 points. The directions' energies are summed on it by tetrahedra, which have no smearing but converge more slowly with the k-mesh. The density, the spin and orbital moments and the elements' shares have a Gaussian smearing of 0.1 eV. The PAW data and the cutoff, of 561 eV, are the defaults of the DFT code.", "The anisotropy is for 0 K, and includes the dipolar energy. We haven't tested the orbital moments against measurements. The anisotropy belongs to the distorted crystal, and can be quite different in space group Imma, with which the relaxation began.", "The remaining notes are on the crystal's structure and ground state.", "The crystal's relaxation began in space group Imma with 6 atoms in the primitive cell, and didn't keep that symmetry."]}, "run_times": {"this_property": ["r²SCAN single point (6 atoms, 432 k-points, spin-polarised): 44 s on 4 vCPUs (Intel Xeon).", "NumPy and SciPy, dipolar sum over the spin density: 4 s on 4 vCPUs (Intel Xeon).", "r²SCAN single point with force-theorem magnetic anisotropy, continued from the converged state (6 atoms, 432 k-points, 3,456-point k-mesh for the non-self-consistent bands, spin-polarised): 8.4 min on 4 vCPUs (Intel Xeon).", "Together these used 37 vCPU-minutes."]}}